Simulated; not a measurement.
{"formula": "Ba2(O2)F2", "space_group": "C2/m", "property": "refractive index and optical absorption", "method": {"name": "r²SCAN by independent particles, moved to HSE06's gap, without excitons, local fields, phonons or spin–orbit coupling", "program": "dft", "known_error": "In our tests on 54 crystals with direct gaps over 1.2 eV, it missed the refractive index measured below the gap by 3% on average, while Abbe numbers were about a quarter too high, and absorption near the edge was often only half the measured."}, "notes": ["Coordinates of k are in the reciprocal axes of the conventional cell.", "The remaining notes are on the crystal's structure and ground state.", "The gap in r²SCAN is typically 20 to 30% too narrow, by our tests."], "structure": {"cell": {"a": 7.756, "b": 4.047, "c": 6.93, "beta": 96.12}, "sites": [["Ba", "4i", 0.1385, 0, 0.2334], ["O", "4i", 0.425, 0, 0.0571], ["F", "4i", 0.1713, 0, 0.621]], "relaxed_in": "r²SCAN", "starting_structure": "a calculated one from the Open Quantum Materials Database"}, "values": {"refractive_index_at_long_wavelengths": 1.67, "electronic_permittivity": 2.77, "refractive_index_at_589_nm": 1.68, "refractive_index_at_589_nm_by_polarisation": {"at 36° from c": 1.65, "along b": 1.66, "at 30° from a": 1.73}, "birefringence_at_long_wavelengths": 0.076, "birefringence_at_589_nm": 0.078, "abbe_number": 58, "onset_of_direct_absorption_at_1_per_μm_eV": 5.81, "onset_above_band_gap_eV": 0.78, "onset_of_direct_absorption_at_10_per_μm_eV": 6.58, "direct_absorption_at_589_nm_per_μm": 0, "efficiency_of_an_ideal_solar_cell_0.5_μm_thick_by_direct_absorption_percent": 0.0}, "ground_state": {"method": "r²SCAN", "program": "dft", "energy_above_hull_meV_per_atom": 18, "magnetic_order": "none"}, "notes_on_the_results": {"notes": ["Every transition is moved up by 1.17 eV, which makes the least direct gap 5.03 eV, as in HSE06. That is also its band gap.", "The transition across r²SCAN's least direct gap, at the zone-boundary point k = (1, 0, 0), is forbidden or nearly so: its Kane energy 2|p|²/m is under 0.01 eV. The first transition at that point whose mean Kane energy is 1 eV or more lies 1.93 eV higher.", "Direct absorption that is under 1 per μm, but can still matter in a thick piece, begins at the least direct gap of 5.03 eV.", "The polarisations' onsets lie close together: their spread, from where one reaches 1 per μm to where all do, is 0.04 eV.", "Up to 12 eV, the mean ε₂, smoothed by 0.1 eV, has peaks of 0.56 at 6.6 eV, 2.5 at 9.3 eV and 6.2 at 11.1 eV.", "The onsets share the error of HSE06's gap. In our tests on crystals other than halides to which it gave 4 to 6 eV, HSE06 missed 14 measured band gaps by 0.4 eV on average, nearly always too narrow, and 28 edges of absorption by as much, either way."]}, "run_times": {"this_property": ["HSE06 single point with band energies (6 atoms, 64 k-points, bands at 3 k-points): 10 s on 16 vCPUs (AMD EPYC).", "r²SCAN single point with independent-particle optics, 2 runs (6 atoms, 160 k-points): 9 s (1 k-point for the optics, 23 empty bands) and 5.1 min (33 empty bands, k·p interpolation between the k-points) on 4 vCPUs (AMD EPYC).", "Together these used 24 vCPU-minutes."]}}